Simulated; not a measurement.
{"formula": "Sc2BiN", "space_group": "P4/nmm", "property": "relaxed structure and formation energy", "method": {"name": "r²SCAN", "program": "dft", "known_error": "On compounds other than oxides and halides in our tests, it missed measured formation enthalpies by 0.06 eV per atom and volumes by 1.6% on average. Its competing phases and elements may have used any of our builds. Put on one zero, their energies agreed within 0.13 meV per atom in nine of ten, but about one magnetic run in fifty ended in another state."}, "notes": ["A learned potential took the relaxation's first steps, and DFT finished it. No distortion of lower symmetry was looked for, except any that an order of spins or orbitals brings, so the crystal may be unstable against one.", "The hull is built from a list of measured and predicted phases of these elements, in the same method. Most of those were relaxed by a learned potential and then loosely by DFT, which in a few left the potential's cell as it was.", "In our tests the cohesive energies of 22 transition metals missed by 0.4 eV per atom on average, and a compound carries its elements' errors in proportion.", "Without spin–orbit coupling, which lowers free atoms of Tl, Pb, Bi and Po, the cohesive energy is too high.", "The states at the Fermi level are averaged over about 0.1 eV.", "A label such as Sc1 counts that element's sites, in the structure's order.", "The formation energy is relative to hcp Sc (ferromagnetic in r²SCAN, unlike the real metal; the moments lower that metal by about 40 meV per Sc atom), rhombohedral Bi and N₂ molecules.", "Our list of phases has no other structure of this formula, so none was compared."], "caution": "Some of these results are doubtful; see the notes after them.", "structure": {"origin_choice": 2, "cell": {"a": 4.248, "c": 8.611}, "sites": [["Sc", "2a", 0.75, 0.25, 0], ["Sc", "2c", 0.25, 0.25, 0.3071], ["Bi", "2c", 0.25, 0.25, 0.6756], ["N", "2c", 0.25, 0.25, 0.0686]], "relaxed_in": "r²SCAN", "before_relaxation": {"source": "a calculated one from the Alexandria database", "space_group": "P4/nmm", "origin_choice": 2, "cell": {"a": 4.274, "c": 8.63}, "sites": [["Sc", "2a", 0.75, 0.25, 0], ["Sc", "2c", 0.25, 0.25, 0.3056], ["Bi", "2c", 0.25, 0.25, 0.6735], ["N", "2c", 0.25, 0.25, 0.0671]]}}, "values": {"formation_energy_eV_per_atom": -1.439, "energy_above_hull_meV_per_atom": 76, "cohesive_energy_eV_per_atom": 5.22, "band_gap_eV": 0.0, "states_at_fermi_level_per_eV_per_atom": 0.1, "unenhanced_sommerfeld_coefficient_mJ_per_K2_per_mol_of_atoms": 0.23, "density_g_per_cm3": 6.69, "volume_Å3_per_atom": 19.42, "magnetic_order": "none", "formation_energy_with_spin_orbit_eV_per_atom": -1.431, "band_gap_with_spin_orbit_eV": 0.0, "states_at_fermi_level_with_spin_orbit_per_eV_per_atom": 0.09, "dimensions_of_bonding": 3, "is_polar": false, "nearest_neighbours_Å": {"Sc–N": 2.05, "Sc–Bi": 3.01}, "neighbours": {"Sc1": "4 N at 2.20 Å and 8 Sc (4 at 3.00 and 4 at 3.39 Å)", "Sc2": "1 N at 2.05 Å, 5 Bi (4 at 3.01 and 1 at 3.17 Å) and 4 Sc at 3.39 Å", "Bi": "5 Sc (4 at 3.01 and 1 at 3.17 Å)", "N": "5 Sc (1 at 2.05 and 4 at 2.20 Å) [NSc₅ square pyramid]"}, "lowest_mixture_of_other_formulas": [{"formula": "ScBi", "space_group": "P6_3/mmc", "share_of_atoms": 0.5, "formation_energy_eV_per_atom": -0.85, "structure_is_from": "our own calculations"}, {"formula": "ScN", "space_group": "Fm-3m", "share_of_atoms": 0.5, "formation_energy_eV_per_atom": -2.18, "structure_is_from": "the Materials Project"}], "energy_above_that_mixture_meV_per_atom": 76}, "notes_on_the_results": {"notes": ["The values with spin–orbit coupling rest on a further run, with no atom moved. All the others leave it out. The coupling's change in the states at the Fermi level is only rough, above all near a band's edge, since its tetrahedra aren't corrected for the bands' curvature.", "Through its 4 N, Sc1 shares edges with 4 Sc, and corners with 8 Sc (Sc–N–Sc 106 to 149°). Through its 1 N, Sc2 shares corners with 4 Sc (Sc–N–Sc 106°). That count leaves out Bi.", "No lower state came from starting with parallel spins.", "It has no gap, as the valence and conduction bands overlap, by at least 0.41 eV.", "With spin–orbit coupling it has no gap, as the valence and conduction bands overlap by at least 0.27 eV. Without it there is none, as they overlap by at least 0.41 eV. The two overlaps come from different k-points, so a change in them needn't all be the coupling's.", "Its bands, in r²SCAN, touch or overlap only slightly, and that functional can close a real gap."]}, "run_times": {"relaxation_and_ground_state": ["The learned potential PET-MAD, first guess at the structure, which DFT may not use (8 atoms): 10 s on 4 vCPUs (AMD EPYC).", "r²SCAN single point, 5 runs (8 atoms): from 7 s (64 k-points, spin-polarised) to 9 s (196 k-points, spin-polarised, light settings) on 4 vCPUs (AMD EPYC), summing to 38 s.", "r²SCAN relaxation (8 atoms, 216 k-points, 6 steps): 13 s on 4 vCPUs (AMD EPYC).", "r²SCAN single point with band energies, 3 runs (8 atoms, 294 k-points): from 6 s (bands at 13 k-points) to 10 s (bands at 10 k-points) on 4 vCPUs (AMD EPYC), summing to 25 s.", "r²SCAN single point with band energies (8 atoms, 294 k-points, bands at 459 k-points): 9 s on 16 vCPUs (AMD EPYC).", "r²SCAN single point with density of states (8 atoms, 128 k-points, 1,024-point k-mesh for the density of states): 12 s on 4 vCPUs (AMD EPYC).", "r²SCAN+SOC single point with density of states (8 atoms, 128 k-points, 1,024-point k-mesh for the density of states): 13 s on 16 vCPUs (AMD EPYC).", "r²SCAN+SOC single point with band energies (8 atoms, 128 k-points, bands at 12 k-points): 9 s on 16 vCPUs (AMD EPYC).", "Together these used 15 vCPU-minutes."]}}